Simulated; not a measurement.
{"formula": "K3Cr(OH)6", "space_group": "R-3c", "property": "band gap and magnetic moments under pressure", "method": {"name": "r²SCAN+U (U = 1 eV on Cr), from cells of slightly less and more volume with the shape and atoms relaxed, at 0 K", "program": "dft", "known_error": "In our tests of r²SCAN on nine mostly stiff crystals without moments, the gap's dE/d ln V was on average 1.0 eV from the measured one and its dE/dP 7 meV per GPa, though a soft crystal's error per GPa can be many times that, and those tests say nothing of a magnet's slopes."}, "notes": ["The remaining notes are on the crystal's structure and ground state.", "In our tests on oxides, the gap in r²SCAN with a U missed measured ones by 0.5 eV on average, and was about as often too wide as too narrow.", "r²SCAN+U can choose the wrong magnetic order, or give one to a crystal that really has none."], "values": {"gap_slope_with_pressure_meV_per_GPa": 103, "gap_slope_with_log_volume_eV": -3.28, "least_direct_gap_slope_with_log_volume_eV": -3.49, "log_moment_slope_with_log_volume": 0.04, "hydrostatic_bulk_modulus_GPa": 31.8}, "structure": {"cell": {"a": 10.644, "c": 11.082}, "sites": [["K", "18e", 0.3777, 0, 0.25], ["Cr", "6b", 0, 0, 0], ["O", "36f", 0.0127, 0.1595, 0.3934], ["H", "36f", 0.0605, 0.1547, 0.3214]], "relaxed_in": "r²SCAN+U (U = 1 eV on Cr)", "starting_structure": "a calculated one from the Materials Project"}, "ground_state": {"method": "r²SCAN+U", "program": "dft", "energy_above_hull_meV_per_atom": 0, "band_gap_eV": 3.34, "magnetic_order": "antiferromagnetic"}, "notes_on_the_results": {"notes": ["With 2% less and more volume (steps of 0.02 in ln V), and the shape and atoms relaxed, in the same magnetic order, the pressure changes by +0.68 and −0.59 GPa, which is a bulk modulus of 31.8 GPa. Each 1% of volume changes a by 0.28% and c by 0.45%.", "The r²SCAN+U gap changes by +65 meV when squeezed and by −66 meV when stretched, so dE/d ln V is −3.28 eV and dE/dP is 103.3 meV per GPa.", "The least direct gap changes by +69 meV when squeezed and by −70 meV when stretched, so its dE/d ln V is −3.49 eV and its dE/dP is 109.9 meV per GPa.", "The integral of the spin density's size, which is 0.20 μB per atom, changes by −0.09% when squeezed and by +0.08% when stretched, so d ln m/d ln V is 0.04."]}, "run_times": {"this_property": ["r²SCAN+U relaxation in a fixed cell, 5 runs (32 atoms, 128 k-points, spin-polarised): from 22 s (3 steps) to 53 s (4 steps) on 16 vCPUs (AMD EPYC), summing to 3.1 min.", "r²SCAN+U single point with band energies, 3 runs (32 atoms, 128 k-points, bands at 28 k-points, spin-polarised): 20 to 21 s each on 16 vCPUs (AMD EPYC), summing to 62 s.", "Together these used 66 vCPU-minutes."]}}